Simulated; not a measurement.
{"formula": "Sc5Sn3", "space_group": "P6_3/mcm", "property": "relaxed structure and ground state", "method": {"name": "r²SCAN+rVV10", "program": "dft", "spin_orbit_shift_from": {"band gap": "r²SCAN+rVV10+SOC", "formation energy": "r²SCAN+rVV10+SOC"}, "in_general": "The crystal is relaxed with density functional theory in a plane-wave PAW code, using r²SCAN+rVV10, with spin. That is r²SCAN, a meta-GGA functional, with the nonlocal rVV10 term for dispersion forces. DFT starts from a learned potential's guess (PET-MAD or PET-OMat) where that lies near the starting structure, and from the starting structure too where the guess goes far. A few collinear magnetic orders are tried wherever a moment survives, and the relaxation keeps the starting symmetry unless such an order lowers it. All this is at 0 K, for perfectly ordered crystals, without zero-point energy, spin–orbit coupling or a Hubbard U."}, "values": {"volume_Å3_per_atom": 23.17, "density_g_per_cm3": 5.2, "formation_energy_eV_per_atom": -0.783, "cohesive_energy_eV_per_atom": 4.72, "band_gap_eV": 0.0, "formation_energy_with_spin_orbit_eV_per_atom": -0.785, "band_gap_with_spin_orbit_eV": 0.0, "magnetic_order": "none"}, "structure": {"cell": {"a": 8.4, "c": 6.066}, "sites": [["Sc", "4d", "1/3", "2/3", 0], ["Sc", "6g", 0.237, 0, 0.25], ["Sn", "6g", 0.6058, 0, 0.25]], "relaxed_in": "r²SCAN+rVV10", "starting_structure": "a measured one from the Crystallography Open Database", "before_relaxation": {"space_group": "P6_3/mcm", "cell": {"a": 8.35, "c": 6.055}, "sites": [["Sc", "4d", "1/3", "2/3", 0], ["Sc", "6g", 0.2376, 0, 0.25], ["Sn", "6g", 0.6049, 0, 0.25]]}}, "measured": ["Measured at an unlisted temperature: a = 8.350 Å and c = 6.055 Å (Derkach et al., Zeitschrift für Kristallographie - New Crystal Structures 212, 290, 1997; COD 8104090). The relaxed volume is 1.4% larger. In the measured cell, the relaxed fractional coordinates put every atom within 0.01 Å of its measured place."], "notes_on_the_results": {"notes": ["Relaxed Sc₅Sn₃: space group P6_3/mcm, 16 atoms in the primitive cell, 23.17 Å³ per atom, 5.20 g/cm³", "Neighbours: Sc1 has 6 Sn at 2.99 Å and 8 Sc (2 at 3.03 and 6 at 3.61 Å). Sc2 has 5 Sn (2 at 2.89, 1 at 3.10 and 2 at 3.31 Å) and 10 Sc (2 at 3.45, 4 at 3.61 and 4 at 3.63 Å). Sn has 9 Sc at 2.89 to 3.31 Å and 2 Sn at 3.52 Å.", "Formation energy: −0.783 eV per atom, from hcp Sc (space group P6_3/mmc, ferromagnetic in r²SCAN+rVV10, unlike the real metal; the moments lower it by about 40 meV per atom) and grey Sn (space group Fd-3m).", "Magnetism: no moments. No lower state came from starting with parallel or opposed spins.", "Band gap (r²SCAN+rVV10): none, so it is a metal. The density of states at the Fermi level, averaged over about 0.1 eV, is 0.62 per eV per atom.", "In r²SCAN+rVV10 it is a metal with spin–orbit coupling and without it. The coupling hardly changes the density of states at the Fermi level.", "In r²SCAN+rVV10 the coupling lowers the formation energy by 0.002 eV per atom, to −0.785."]}, "run_times": {"this_calculation": ["r²SCAN+rVV10 single point, 2 runs (16 atoms): 14 s (150 k-points, light settings) and 31 s (36 k-points, spin-polarised) on 4 vCPUs (Intel Xeon).", "r²SCAN+rVV10 single point, 10 runs (16 atoms): from 6 s (288 k-points) to 2.6 min (150 k-points, spin-polarised, light settings) on 16 vCPUs, summing to 6.5 min.", "r²SCAN+rVV10 relaxation (16 atoms, 150 k-points, 5 steps): 11 s on 16 vCPUs (AMD EPYC).", "r²SCAN+rVV10 single point with band energies (16 atoms, 175 k-points, bands at 78 k-points): 9 s on 16 vCPUs (AMD EPYC).", "r²SCAN+rVV10 single point with density of states (16 atoms, 80 k-points, 640-point k-mesh for the density of states): 16 s on 16 vCPUs (AMD EPYC).", "r²SCAN+rVV10+SOC single point with density of states (16 atoms, 80 k-points, 640-point k-mesh for the density of states): 33 s on 16 vCPUs (AMD EPYC).", "Together these used 2.1 vCPU-hours."]}}